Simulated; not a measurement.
{"formula": "TlYZnSe3", "space_group": "Cmcm", "property": "orbital make-up of the electronic states", "method": {"name": "r²SCAN+rVV10, with Löwdin's projections of the states", "program": "our DFT code", "known_error": "In our tests on 61 crystals, our DFT code and VASP agreed within 0.05 eV on a centre and 1 point on a share nine times in ten, but another choice of orbitals often changes a share by 10 to 60% of itself, and typically moves a centre by 0.1 eV, or by 0.3 for an early metal's d and 0.7 for a metal's p."}, "notes": ["Our DFT code projects the states on free atoms' orbitals, made orthogonal by Löwdin's method, and our own script averages over energy, so counts and shares are approximate.", "A shell's centre is the mean energy of the middle 80% of its filled states, over all its element's atoms, and its marks are the means around their 10% and 90% points. Its count includes its share of the bonds, so a formally empty shell has one too.", "In our tests against measurement (in arXiv:1505.05245 and arXiv:2007.11150), r²SCAN put the d states of Zn and Cd 1.6 to 3.2 eV too high.", "Energies are from the valence-band top, and states are counted down to −17 eV. A shell may have gaps between its marks, so its centre is a mean and needn't be a level. Weight in a distant band can pull a mark far out, and the centre too.", "The shares of the highest filled and the lowest empty state are means over any states that are degenerate with them. Those within 0.3 eV can differ, since a flatter band nearby can outweigh that state.", "The rest of the states lies in shells that aren't named, such as most elements' outer s, or in no orbital, as between the atoms. Most metals' empty p shells aren't projected on, so their neighbours' counts and shares take in part of that weight.", "The d shell of Y is wide enough to take in part of the neighbours' states, so its weight in the filled states can be too high.", "These states are calculated without spin–orbit coupling, which would split Se 4p and Tl 6p.", "The remaining notes are on the crystal's structure and ground state.", "The gap in r²SCAN+rVV10 is typically 20 to 30% too narrow, by our tests.", "With spin–orbit coupling a gap in r²SCAN+rVV10 is usually too narrow, so it needn't be nearer the real one than the gap without."], "structure": {"cell": {"a": 4.083, "b": 14.371, "c": 10.844}, "sites": [["Tl", "4c", 0, 0.2516, 0.25], ["Y", "4a", 0, 0, 0], ["Zn", "4c", 0, 0.5397, 0.25], ["Se", "4c", 0, 0.9349, 0.25], ["Se", "8f", 0, 0.3687, 0.5618]], "relaxed_in": "r²SCAN+rVV10", "starting_structure": "a calculated one from the Alexandria database"}, "values": {"filled_shells": {"Tl 6s": {"electrons_per_atom": 1.9, "centre_eV": -4.32, "lower_mark_eV": -5.7, "upper_mark_eV": -1.1}, "Tl 6p": {"electrons_per_atom": 0.9, "centre_eV": null, "lower_mark_eV": null, "upper_mark_eV": -1.4}, "Y 4d": {"electrons_per_atom": 1.9, "centre_eV": null, "lower_mark_eV": null, "upper_mark_eV": -1.2}, "Zn 3d": {"electrons_per_atom": 10.0, "centre_eV": -6.75, "lower_mark_eV": -6.9, "upper_mark_eV": -6.5}, "Se 4p": {"electrons_per_atom": 4.8, "centre_eV": -2.14, "lower_mark_eV": -4.5, "upper_mark_eV": -0.8}}, "shares_within_0.3_eV_of_the_valence_band_top_percent": {"Se 4p": 79, "Tl 6s": 15, "Y 4d": 2, "Tl 6p": 1, "Zn 3d": 1, "the rest": 2}, "shares_within_0.3_eV_of_the_conduction_band_bottom_percent": {"Y 4d": 51, "Tl 6p": 24, "Se 4p": 10, "the rest": 15}, "shares_of_the_highest_filled_state_percent": {"Se 4p": 80, "Tl 6s": 15, "Zn 3d": 1, "Y 4d": 1, "the rest": 2}, "shares_of_the_lowest_empty_state_percent": {"Y 4d": 70, "Se 4p": 10, "Tl 6p": 5, "the rest": 15}}, "ground_state": {"method": "r²SCAN+rVV10", "program": "our DFT code", "energy_above_hull_meV_per_atom": 31, "magnetic_order": "none"}, "notes_on_the_results": {"notes": ["Part of Tl 6p lies far down, among the s bands, which pull its lower mark down to −12.5 eV, and can pull its centre too, which comes out at −4.53 eV, so neither is given as a value.", "Part of Y 4d lies far down, among the s bands, which pull its lower mark down to −11.3 eV, and can pull its centre too, which comes out at −3.27 eV, so neither is given as a value."]}, "run_times": {"this_property": ["Our DFT code, r²SCAN+rVV10 single point with density of states (12 atoms, 147 k-points, 980-point k-mesh for the density of states): 59 s on 16 vCPUs (Intel Xeon)."]}}